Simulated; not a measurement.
{"property": "core-level binding energies and their shifts (XPS)", "surface": "bare monoclinic HfO₂(001)", "species": "Si2Cl6 (hexachlorodisilane), adsorbed whole. 2 of its Cl are each bonded to 2 Hf of the surface; 1 of its Cl is bonded to 1 Hf of the surface; 1 of its Si is bonded to 2 O of the surface.", "structure_from": "r²SCAN+rVV10 in our DFT code relaxed it, after a search with a learned potential. It's the lowest structure found in which the adsorbate stays whole, but the search also met a lower product of a reaction. In that functional it lies at -3.06 eV from the clean slab and the free adsorbate.", "series": ["Core levels after adsorption of Si2Cl6 on monoclinic HfO₂(001), changing how the surface is ended"], "slab": "The slab was cut from the bulk crystal, with 4 trilayers, of which the lowest is held. Its back is bare and relaxed. Here its cell has 64 O, 32 Hf, 2 Si and 6 Cl in all, on 1.06 nm², which makes 0.95 of the added species per nm². The clean face is metastable, as a rearranged form of a slab of 96 atoms lies about 0.4 eV lower in r²SCAN+rVV10.", "definition": "A binding energy is the energy that takes one electron out of that atom's core shell, with the other electrons relaxed and the nuclei held, as in the main line of an X-ray photoelectron spectrum (XPS). It counts from the clean face's vacuum level, with the substrate's own lines held where they are on the clean face, as spectra are aligned in practice. A measured spectrum counts from the sample's Fermi level, and so lies several eV lower, so it's the distances between the lines here, the substrate's included, that compare with one. A shift is this line less the other, so that a positive one is a higher binding energy. Its initial-state part is the change in the depth of the shell's Kohn–Sham level without a hole, and its final-state part is the rest, which is negative where the hole is better screened. Satellites, multiplets and vibrations are left out.", "method": "Plane-wave PAW DFT in VASP 6.6.1, in r²SCAN, HSE06 and PBEsol, all on that one structure, with a cutoff of 450 eV, real-space projectors, Gaussian smearing of 0.05 eV, the Γ point, and the Coulomb kernel cut off across the vacuum. The PAW files are O, Hf_sv_GW, Si_GW and Cl_GW. Each energy is the difference of two self-consistent total energies, with and without the hole (ΔSCF). The hole is spherical and has no spin, and the rest of the core is frozen. The runs have no spin. The electron leaves the slab. Our own classical correction turns the thin slab, with a hole in every cell, into a thick solid with one hole. It treats the hole as a charge in a layered dielectric (after Komsa and Pasquarello, Phys. Rev. Lett. 110, 095505, 2013), whose permittivity is the slab's own answer to a field in r²SCAN. With a hole the bands' fillings are held, with few or no empty bands, so VASP's warnings of too few bands and of their order are expected. The energy is minimised until a step gains under 3 meV, or for at most 16 steps (twice, if those still gain over 30), in PBEsol from the ground state's orbitals, and then in each other functional from the last one's. That aims at the state which grows out of the ground state, though where the hole pulls an empty level down, electrons can drift into it. Charges are Bader's, from critic2, and count the hole's own. They're only a rough guide to a shift, since a hole makes its atom's basin swell, and the border between two atoms of one element moves easily. So a species' gain of Bader electrons overstates what the hole draws from the slab, most of all where its atom is bonded to the surface. A bond here is a distance within about 0.4 Å of the sum of two covalent radii.", "scale": "The calculation gives only differences, so each functional is made to match one measured line of each element, which no shift depends on: Si 2p3/2 at 107.1 eV in SiH4 gas (our estimate from the 107.3 eV that Ozaki et al., 2016 give for Si 2p, which we take for the doublet's centre); Cl 2p3/2 at 207.39 eV in HCl gas (as given by Beach, 1985); Hf 4f7/2 at 14.2 eV from the Fermi level in hafnium (as given by the X-Ray Data Booklet), with HSE06 made to match r²SCAN on HfCl4 gas instead; O 1s at 539.9 eV in H2O gas (as given by Ozaki et al., 2016). ", "known_errors": "Our lab check was on OH, water and small molecules on oxides, half of them on TiO₂. r²SCAN missed 14 measured shifts between two lines of one element in one sample by 0.30 eV on average, or 11% of their mean size (HSE06 by 0.31 eV and PBEsol by 0.29 eV), and by 1.1 at most, and had the right sign in 14 of the 14 of 0.2 eV or more. It missed 4 distances between lines of unlike elements by 0.34 eV on average, or 0.16% (HSE06 by 0.26 eV and PBEsol by 0.53 eV), and by 0.5 at most. That met our own marks. It had no case like this one, with such a species on this sort of substrate, so these values' errors may be larger. A transition metal's own line in a compound is less sure: r²SCAN missed 6 measured shifts of Ti, Cr, Fe and Co between gases by 0.45 eV on average, or 18% (HSE06 by 0.30 eV). The scale of Hf is set in a metallic crystal, and carries over to other materials less well. On such scales r²SCAN's binding energies of gases were off from measurements by -0.1 to +0.1 eV for Sn, -1.2 to -0.3 eV for Ti, -1.1 to -0.3 eV for Cr, +0.3 to +0.4 eV for Fe and +0.2 to +0.9 eV for Co (at most 0.3%), and no other element was tested. A distance between such a line and another element's has that error too, and shifts between like compounds should be surer. On the molecules by which we chose the PAW files, r²SCAN's shifts differed on average from those of all-electron PySCF, whose whole core relaxes, by 0.18 eV for Si (7%; 6 molecules; 0.11 eV in the final-state part alone), 0.09 eV for Cl (3%; 7 molecules; 0.03 eV in the final-state part alone), 0.04 eV for Hf (2%; 3 molecules; 0.25 eV in the final-state part alone) and 0.03 eV for O (2%; 8 molecules; 0.05 eV in the final-state part alone). In tests on a few insulators and semiconductors, a line moved by 0.03 eV on average and 0.16 at most with the holes twice as far apart, at the same coverage (21 holes, in PBEsol); by 0.03 eV on average and 0.10 at most with a thicker slab (9 holes, in PBEsol); by 0.01 eV on average and 0.08 at most with a finer k-mesh (15 holes, in PBEsol); by 0.03 eV on average and 0.13 at most with a cutoff of 600 eV and exact projectors (9 holes, in r²SCAN). Between our thin slabs of one compound, the distance of the substrate's own lines from each other varies by up to about 0.4 eV (0.7 in SrTiO₃). No shift of a surface species from a free molecule was checked against measurements, and such a one also has the error of the face's vacuum level. The lines are for this coverage, and include the field of the species in the other cells. In three PBEsol tests outside metals, a quarter of the coverage moved a line by 0.14 to 0.37 eV, or 14 to 27% of the species' change to the vacuum level. A line also depends on its structure: bonds 0.02 Å shorter moved one molecule's Hf 4f by 0.22 eV.", "substrate": {"about": "Its own lines are of a hole on one atom near the clean slab's middle, which is only 5 Å under its outermost atoms, moved by their initial-state shifts to the mean of that element's atoms there.", "binding_energy_eV": {"Hf 4f7/2": {"r²SCAN": 22.11, "HSE06": 22.1, "PBEsol": 21.76}, "O 1s": {"r²SCAN": 536.05, "HSE06": 536.04, "PBEsol": 536.18}}, "standard_deviation_of_those_atoms'_levels_in_r²SCAN_eV": {"Hf": 0.02, "O": 0.19}, "electronic_permittivity_in_the_slab's_middle_in_r²SCAN": 4.2, "change_of_the_vacuum_level_from_the_clean_face's_in_r²SCAN_eV": 0.59}, "lines": [{"line": "Si 2p3/2", "atom": "Si1", "which_is": "Si in Si2Cl6, bonded to 3 Cl and Si, and to 2 O of the surface", "atoms_like_it_with_itself": 1, "bond_lengths_ang": {"Cl": [2.16, 2.22, 2.34], "Si": [2.41], "surface O": [1.75, 1.79]}, "height_over_the_clean_face's_outermost_heavy_atom_ang": 1.1, "binding_energy_eV": {"r²SCAN": 107.71, "HSE06": 107.85, "PBEsol": 107.55}, "shifts": [{"from": "free Si2Cl6's Si bonded to 3 Cl and Si", "eV": {"r²SCAN": -1.47, "HSE06": -1.44, "PBEsol": -1.5}, "initial-state_part_in_r²SCAN_eV": -0.22, "final-state_part_in_r²SCAN_eV": -1.25}], "in_r²SCAN": {"bader_charge_without_and_with_the_hole_e": [2.77, 1.97], "species'_gain_of_bader_electrons_with_the_hole": 0.43, "correction_for_the_hole's_images_already_included_eV": 3.33}}, {"line": "Cl 2p3/2", "atom": "Cl2", "which_is": "Cl in Si2Cl6, bonded to Si, and to 2 Hf of the surface", "atoms_like_it_with_itself": 2, "bond_lengths_ang": {"Si": [2.22], "surface Hf": [2.7, 2.98]}, "height_over_the_clean_face's_outermost_heavy_atom_ang": 1.2, "binding_energy_eV": {"r²SCAN": 204.72, "HSE06": 204.73, "PBEsol": 204.75}, "shifts": [{"from": "free Si2Cl6's Cl bonded to Si", "eV": {"r²SCAN": -1.74, "HSE06": -1.73, "PBEsol": -1.67}, "initial-state_part_in_r²SCAN_eV": -0.26, "final-state_part_in_r²SCAN_eV": -1.48}], "in_r²SCAN": {"bader_charge_without_and_with_the_hole_e": [-0.71, -0.04], "species'_gain_of_bader_electrons_with_the_hole": 0.2, "range_of_the_like_atoms'_initial-state_shifts_from_this_one_eV": [0.0, 0.28], "correction_for_the_hole's_images_already_included_eV": 3.28}}, {"line": "Si 2p3/2", "atom": "Si3", "which_is": "Si in Si2Cl6, bonded to 3 Cl and Si", "atoms_like_it_with_itself": 1, "bond_lengths_ang": {"Cl": [2.03, 2.09, 2.19], "Si": [2.41]}, "height_over_the_clean_face's_outermost_heavy_atom_ang": 2.3, "binding_energy_eV": {"r²SCAN": 107.46, "HSE06": 107.6, "PBEsol": 107.37}, "shifts": [{"from": "free Si2Cl6's Si bonded to 3 Cl and Si", "eV": {"r²SCAN": -1.73, "HSE06": -1.7, "PBEsol": -1.68}, "initial-state_part_in_r²SCAN_eV": -0.58, "final-state_part_in_r²SCAN_eV": -1.15}], "in_r²SCAN": {"bader_charge_without_and_with_the_hole_e": [1.72, 1.3], "species'_gain_of_bader_electrons_with_the_hole": 0.21, "correction_for_the_hole's_images_already_included_eV": 3.45}}, {"line": "Cl 2p3/2", "atom": "Cl4", "which_is": "Cl in Si2Cl6, bonded to Si, and to Hf of the surface", "atoms_like_it_with_itself": 1, "bond_lengths_ang": {"Si": [2.19], "surface Hf": [2.71]}, "height_over_the_clean_face's_outermost_heavy_atom_ang": 1.5, "binding_energy_eV": {"r²SCAN": 205.22, "HSE06": 205.22, "PBEsol": 205.18}, "shifts": [{"from": "free Si2Cl6's Cl bonded to Si", "eV": {"r²SCAN": -1.23, "HSE06": -1.24, "PBEsol": -1.24}, "initial-state_part_in_r²SCAN_eV": 0.23, "final-state_part_in_r²SCAN_eV": -1.46}], "in_r²SCAN": {"bader_charge_without_and_with_the_hole_e": [-0.72, -0.03], "species'_gain_of_bader_electrons_with_the_hole": 0.17, "correction_for_the_hole's_images_already_included_eV": 3.34}}, {"line": "Cl 2p3/2", "atom": "Cl5", "which_is": "Cl in Si2Cl6, bonded to Si", "atoms_like_it_with_itself": 1, "bond_lengths_ang": {"Si": [2.16]}, "height_over_the_clean_face's_outermost_heavy_atom_ang": 2.9, "binding_energy_eV": {"r²SCAN": 203.47, "HSE06": 203.47, "PBEsol": 203.53}, "shifts": [{"from": "free Si2Cl6's Cl bonded to Si", "eV": {"r²SCAN": -2.99, "HSE06": -2.99, "PBEsol": -2.9}, "initial-state_part_in_r²SCAN_eV": -1.79, "final-state_part_in_r²SCAN_eV": -1.2}], "in_r²SCAN": {"bader_charge_without_and_with_the_hole_e": [-0.75, 0.0], "species'_gain_of_bader_electrons_with_the_hole": 0.19, "correction_for_the_hole's_images_already_included_eV": 3.49}}, {"line": "Cl 2p3/2", "atom": "Cl6", "which_is": "Cl in Si2Cl6, bonded to Si", "atoms_like_it_with_itself": 2, "bond_lengths_ang": {"Si": [2.03]}, "height_over_the_clean_face's_outermost_heavy_atom_ang": 4.3, "binding_energy_eV": {"r²SCAN": 204.91, "HSE06": 204.9, "PBEsol": 204.88}, "shifts": [{"from": "free Si2Cl6's Cl bonded to Si", "eV": {"r²SCAN": -1.55, "HSE06": -1.56, "PBEsol": -1.54}, "initial-state_part_in_r²SCAN_eV": -0.47, "final-state_part_in_r²SCAN_eV": -1.08}], "in_r²SCAN": {"bader_charge_without_and_with_the_hole_e": [-0.72, 0.03], "species'_gain_of_bader_electrons_with_the_hole": 0.2, "range_of_the_like_atoms'_initial-state_shifts_from_this_one_eV": [0.0, 0.32], "correction_for_the_hole's_images_already_included_eV": 3.67}}, {"line": "Hf 4f7/2", "atom": "Hf7", "which_is": "surface Hf bonded to 5 O, and to 2 Cl of the species", "atoms_like_it_with_itself": 1, "bond_lengths_ang": {"O": [1.95, 1.98, 2.1, 2.25, 2.44], "species Cl": [2.7, 2.71]}, "height_over_the_clean_face's_outermost_heavy_atom_ang": -0.8, "binding_energy_eV": {"r²SCAN": 22.26, "HSE06": 22.26, "PBEsol": 21.88}, "shifts": [{"from": "the substrate's own line", "eV": {"r²SCAN": 0.15, "HSE06": 0.16, "PBEsol": 0.13}, "initial-state_part_in_r²SCAN_eV": 0.14, "final-state_part_in_r²SCAN_eV": 0.01}], "in_r²SCAN": {"bader_charge_without_and_with_the_hole_e": [2.58, 2.69], "correction_for_the_hole's_images_already_included_eV": 3.11}}, {"line": "O 1s", "atom": "O8", "which_is": "surface O bonded to 2 Hf, and to Si of the species", "atoms_like_it_with_itself": 2, "bond_lengths_ang": {"Hf": [2.16, 2.44], "species Si": [1.79]}, "height_over_the_clean_face's_outermost_heavy_atom_ang": -0.2, "binding_energy_eV": {"r²SCAN": 535.78, "HSE06": 535.75, "PBEsol": 535.9}, "shifts": [{"from": "the substrate's own line", "eV": {"r²SCAN": -0.27, "HSE06": -0.29, "PBEsol": -0.29}, "initial-state_part_in_r²SCAN_eV": -0.24, "final-state_part_in_r²SCAN_eV": -0.03}], "in_r²SCAN": {"bader_charge_without_and_with_the_hole_e": [-1.47, -0.89], "range_of_the_like_atoms'_initial-state_shifts_from_this_one_eV": [0.0, 0.24], "correction_for_the_hole's_images_already_included_eV": 3.2}}, {"line": "Hf 4f7/2", "atom": "Hf9", "which_is": "surface Hf bonded to 6 O, and to Cl of the species", "atoms_like_it_with_itself": 2, "bond_lengths_ang": {"O": [1.95, 1.99, 2.12, 2.15, 2.24, 2.54], "species Cl": [2.98]}, "height_over_the_clean_face's_outermost_heavy_atom_ang": -1.1, "binding_energy_eV": {"r²SCAN": 22.34, "HSE06": 22.35, "PBEsol": 21.97}, "shifts": [{"from": "the substrate's own line", "eV": {"r²SCAN": 0.23, "HSE06": 0.25, "PBEsol": 0.21}, "initial-state_part_in_r²SCAN_eV": 0.14, "final-state_part_in_r²SCAN_eV": 0.09}], "in_r²SCAN": {"bader_charge_without_and_with_the_hole_e": [2.61, 2.74], "range_of_the_like_atoms'_initial-state_shifts_from_this_one_eV": [0.0, 0.16], "correction_for_the_hole's_images_already_included_eV": 3.07}}, {"line": "Hf 4f7/2", "atom": "Hf10", "which_is": "surface Hf bonded to 5 O, and to Cl of the species", "atoms_like_it_with_itself": 1, "bond_lengths_ang": {"O": [1.98, 2.0, 2.02, 2.14, 2.38], "species Cl": [2.6]}, "height_over_the_clean_face's_outermost_heavy_atom_ang": -0.9, "binding_energy_eV": {"r²SCAN": 22.27, "HSE06": 22.28, "PBEsol": 21.9}, "shifts": [{"from": "the substrate's own line", "eV": {"r²SCAN": 0.15, "HSE06": 0.18, "PBEsol": 0.14}, "initial-state_part_in_r²SCAN_eV": 0.08, "final-state_part_in_r²SCAN_eV": 0.07}], "in_r²SCAN": {"bader_charge_without_and_with_the_hole_e": [2.59, 2.71], "correction_for_the_hole's_images_already_included_eV": 3.08}}], "agreement_of_the_functionals": {"shifts_whose_sign_they_agree_on": 10, "shifts_whose_sign_they_disagree_on": 0, "their_mean_span": "0.04 eV, or 4% of the shifts' mean size"}, "clean_face's_top_atoms'_binding_energies_in_r²SCAN_eV": ["O bonded to 2 Hf, 0.3 Å deep: 535.15", "Hf bonded to 5 O, 0.9 Å deep: 22.14", "Hf bonded to 6 O, 1.1 Å deep: 21.97", "O bonded to 3 Hf, 1.7 Å deep: 536.33", "O bonded to 4 Hf, 2.0 Å deep: 536.36", "O bonded to 4 Hf, 2.6 Å deep: 536.13"], "structure": {"about": "In Å, with z along the outward normal. The atoms with lines are numbered, and the rest of the species and the slab's nearest atoms follow.", "cell_ang": [[10.179, 0.0, 0.0], [0.0, 10.368, 0.0], [0.0, 0.0, 25.0]], "atoms": ["Si1 0.00 0.00 0.00", "Cl2 -1.59 1.54 0.10", "Si3 -1.45 -1.51 1.19", "Cl4 -3.44 -1.19 0.32", "Cl5 0.93 0.79 1.78", "Cl6 -1.85 -1.51 3.19", "Hf7 -2.84 0.23 -1.90", "O8 -0.75 -0.91 -1.35", "Hf9 -0.09 2.62 -2.24", "Hf10 2.54 -0.09 -2.01", "Cl 1.71 -1.59 -0.06", "Cl -1.12 -3.50 0.65", "O 0.95 1.00 -1.08", "O -1.15 4.05 -1.46", "O -4.14 1.48 -1.15", "O 3.56 1.45 -2.73", "O -1.52 1.38 -2.84", "O 4.19 -1.11 -1.55", "O 1.76 -1.54 -3.17", "O -3.37 -1.42 -3.08", "O 1.54 3.65 -3.13", "O -0.78 3.42 -4.11", "Hf 0.23 -2.65 -2.16", "O -3.87 1.09 -3.70", "O 1.26 1.02 -3.69", "O -0.62 -1.76 -4.05", "O 1.19 -4.14 -1.18", "O -1.41 6.68 -2.69", "O -3.97 6.38 -1.14", "Hf -2.37 2.20 -4.62", "Hf -4.92 -2.62 -2.29", "O -5.72 -1.81 -4.18", "Hf -5.16 2.73 -2.27", "Hf 2.70 2.21 -4.57", "Hf -2.65 5.29 -2.06", "Hf 0.46 4.79 -4.95"]}, "run_times": ["the ground state of a slab in VASP, in PBEsol and then r²SCAN and then HSE06, with its answer to a field (104 atoms): 2,196 s on 16 vCPUs (AMD EPYC).", "a core hole of a slab in VASP, in PBEsol and then r²SCAN and then HSE06, 10 runs (104 atoms): 924 to 2,823 s each on 16 vCPUs (AMD EPYC, Intel Xeon)."]}